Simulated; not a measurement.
{"formula": "ZrAgSn", "space_group": "Pnma", "property": "plasma frequency and Fermi velocity", "method": {"name": "r²SCAN", "program": "The DFT code and BoltzTraP2 26.3.1", "known_error": "In our tests on 28 metals, its plasma frequencies missed the measured ones by 13% in the median and were mostly too high, most of all in the magnets Fe and FeSn, at 1.7 and 2.6 times the measured."}, "notes": ["BoltzTraP2 interpolated the bands from 2470 irreducible k-points. The sums over the Fermi surface are at 300 K, without spin–orbit coupling. The plasma frequency is Drude's, unscreened. All electrons are taken to have one mean free path λ, which isn't calculated. Correlations that make electrons heavier are left out."], "values": {"plasma_frequency_eV": 2.76, "rms_fermi_velocity_1e5_m_per_s": 3.97, "resistivity_times_mean_free_path_1e-16_ohm_m2": 27.8, "lowest_plasma_frequency_eV": 2.06, "highest_plasma_frequency_eV": 3.75, "resistivity_times_mean_free_path_along_best_axis_1e-16_ohm_m2": 15.8, "resistivity_times_mean_free_path_along_worst_axis_1e-16_ohm_m2": 45.6}, "structure": {"cell": {"a": 6.648, "b": 4.605, "c": 8.139}, "sites": [["Zr", "4c", 0.0082, 0.25, 0.2257], ["Ag", "4c", 0.1903, 0.25, 0.5801], ["Sn", "4c", 0.2525, 0.25, 0.9105]], "relaxed_in": "r²SCAN", "starting_structure": "a calculated one from the Open Quantum Materials Database"}, "ground_state": {"method": "r²SCAN", "program": "dft", "energy_above_hull_meV_per_atom": 90, "magnetic_order": "none"}, "notes_on_the_results": {"notes": ["The plasma frequency is 3.75 eV along a, 2.12 along b and 2.06 along c, with a root mean square of 2.76. On their own k-mesh, these sums have 0.38 states per eV and atom at the Fermi level.", "The resistivity times λ is 15.8 × 10⁻¹⁶ Ω m² along a, 43.7 along c and 45.6 along b, with a harmonic mean of 27.8."]}, "run_times": {"this_property": ["r²SCAN single point with band energies, 10 runs (12 atoms, 200 k-points): from 6 s (bands at 60 k-points) to 42 s (bands at 1,235 k-points) on 16 vCPUs, summing to 4.3 min.", "BoltzTraP2, band interpolation and Boltzmann transport, 5 runs (12 atoms, 7 bands): from 3 s (60 irreducible k-points) to 38 s (2,470 irreducible k-points) on 4 vCPUs (AMD EPYC), summing to 54 s.", "Together these used 73 vCPU-minutes."]}}